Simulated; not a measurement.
{"formula": "KSeO2F", "space_group": "P2_1/m", "property": "spin–orbit splittings at the band edges", "method": {"name": "r²SCAN with spin–orbit coupling", "program": "dft", "known_error": "In our tests on 11 semiconductors with no atom heavier than tellurium, r²SCAN's split-off energies were typically 5% under the measured ones (in Carrier and Wei, arXiv:cond-mat/0403409), while its gaps are usually too narrow, and its spin splittings have had only one test against measurement (Sakano et al., arXiv:1205.3005)."}, "notes": ["The bands, and so the gap, were made self-consistent with spin–orbit coupling, with no atom moved.", "The crystal has an inversion, which with time reversal keeps every level twofold, so no band's spins are split.", "Coordinates of k are in the reciprocal axes of the conventional cell.", "The remaining notes are on the crystal's structure and ground state.", "The gap in r²SCAN is typically 20 to 30% too narrow, by our tests."], "structure": {"cell": {"a": 4.532, "b": 5.991, "c": 7.171, "beta": 109.75}, "sites": [["K", "2e", 0.1537, 0.25, 0.3237], ["Se", "2e", 0.4394, 0.25, 0.8477], ["O", "4f", 0.3622, 0.03, 0.7028], ["F", "2e", 0.0664, 0.25, 0.9117]], "relaxed_in": "r²SCAN", "starting_structure": "a calculated one from the Materials Project"}, "values": {"r²SCAN_gap_without_the_coupling_eV": 3.85, "r²SCAN_gap_with_the_coupling_eV": 3.85, "valence_top_at": "near k = (0.5, 0.21, 0)", "conduction_bottom_at": "zone-boundary point k = (0.5, 0, −0.5)", "valence_spin_splitting_meV": 0, "valence_spin_splitting_coefficient_α_eV_Å": 0, "conduction_spin_splitting_meV": 0, "conduction_spin_splitting_coefficient_α_eV_Å": 0}, "ground_state": {"method": "r²SCAN", "program": "dft", "energy_above_hull_meV_per_atom": 0, "magnetic_order": "none"}, "notes_on_the_results": {"notes": ["Without the coupling, neither edge is a threefold level that lies clear of the other bands, so no split-off energy is given."]}, "run_times": {"this_property": ["r²SCAN+SOC single point with band energies (10 atoms, 60 k-points, with a search for the band edges over many further k-points): 13 s on 16 vCPUs (AMD EPYC)."]}}